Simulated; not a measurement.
{"material": "amorphous Si₇₈Al₂₂ oxynitride with 33% N", "family": "silicate glasses and oxynitrides", "design": {"base": "Si", "second": "Al", "second_percent": 22, "third": null, "third_percent": 0, "fourth": null, "fourth_percent": 0, "nitrogen": 33}, "nominal_atomic_percent": {"Al": 8.39, "N": 20.42, "O": 41.45, "Si": 29.74}, "method": "One cell of this glass, which learned potentials quenched from the melt and DFT then relaxed. One cell's values scatter about the glass's. Springs kept the hot anions from pairing. So fast a quench leaves more disorder than a real glass has, and the composition may really crystallise or unmix. VASP then calculated the cells in r²SCAN+rVV10 at one k-point, without spin. A cell counts as relaxed if no force is over 0.15 eV/Å. A learned potential proposes how the ions follow a strain or a field, and directions in which it slides are pinned. That can leave one cell's modulus a fifth too high. The moduli are Voigt's averages, an upper bound. Neighbours are counted within 1.32 times the cation's usual distance to its three nearest anions, and their means are over the cations. The mean bond length averages each kind of bond's median. The formation energy is from the elements' crystals and molecules, whose runs had their own cutoff and k-meshes, with no correction. The electrons' responses are plain r²SCAN's. The spectrum is of independent electrons on a finer mesh, with the empty bands raised by HSE06's shift. Tauc's line is fitted where α is 30,000 to 200,000 per cm, and no gap is given where it ends well below the cells' lowest transitions. The index is at 633 nm, from ε∞ in a finite field, with that spectrum's dispersion.", "check_against_measurements": {"summary": "Against measurements on dense films and bulk glasses of oxides and oxynitrides, this method's mean error, and its root-mean-square error in a change, were: density 1% low and 5% (45 cases); Young's modulus 18% low and 21% (29 cases); index 1% high and 3% (34 cases); dielectric constant κ 3% low and 37% (76 cases); Tauc gap 13% low and 23% (31 cases, and 1 with no value). Over amorphous materials of all sorts, they were 1% high and 2% for 50 bond lengths, and 1% high and 13% for 53 coordination numbers. No formation energy or thermal conductivity was compared.", "properties": {"density": {"bar": "met", "least_change_taken_as_resolved": "12%"}, "Young's modulus": {"bar": "missed, with an error in a change of 21% (23% among films), against a bar of 11% and 64% for predicting no change", "least_change_taken_as_resolved": "26%"}, "refractive index": {"bar": "missed, with an error in a change of 4.1% among films, against a bar of 3.5% and 19% for predicting no change", "least_change_taken_as_resolved": "7%"}, "dielectric constant κ": {"bar": "missed, with an error in a change of 37% (45% among films), against a bar of 15% and 90% for predicting no change", "least_change_taken_as_resolved": "57%"}, "Tauc gap": {"bar": "missed, with an error in a change of 23%, against a bar of 9% and 39% for predicting no change", "least_change_taken_as_resolved": "26%"}, "mean bond length": {"bar": "missed, with an error in a change of 2.7% among films, against a bar of 2% and 22% for predicting no change", "least_change_taken_as_resolved": "4%"}, "mean coordination number": {"bar": "missed, with an error in a change of 13% (15% among films), against a bar of 10% and 69% for predicting no change", "least_change_taken_as_resolved": "17%"}}}, "atoms_in_the_cell": {"Al": 9, "N": 21, "O": 42, "Si": 30}, "density_g_per_cm3": 2.684, "youngs_modulus_gpa": 129.298, "mean_coordination": 4.026, "mean_bond_length_angstrom": 1.711, "formation_energy_ev_per_atom": -2.27, "bulk_modulus_gpa": 84.953, "shear_modulus_gpa": 51.871, "failures": [], "structure_from_the_learned_potential": {"cubic_cell_side_angstrom": 10.849, "positions_angstrom": {"Al": [[9.564, 3.831, 7.318], [4.314, 3.999, 8.766], [1.378, 2.291, 8.934], [7.786, 7.928, 9.114], [6.693, 1.45, 2.962], [8.788, 9.252, 1.446], [2.356, 4.99, 4.883], [3.455, 5.169, 0.663], [4.307, 10.077, 6.627]], "N": [[9.037, 0.198, 0.78], [1.118, 9.657, 3.902], [7.486, 6.15, 9.508], [7.057, 10.695, 6.842], [4.875, 10.225, 8.573], [0.611, 3.438, 7.637], [4.323, 5.651, 9.795], [4.764, 9.329, 0.645], [8.098, 6.484, 4.907], [1.649, 5.08, 0.63], [9.582, 8.529, 2.937], [5.35, 8.578, 6.066], [9.746, 2.875, 5.649], [4.377, 1.186, 0.276], [1.725, 5.876, 8.82], [7.014, 1.992, 4.71], [3.905, 6.182, 4.897], [8.495, 3.481, 8.838], [8.402, 4.033, 3.332], [9.368, 8.781, 10.508], [5.789, 3.321, 9.731]], "O": [[3.089, 2.808, 9.29], [0.845, 0.995, 5.444], [2.681, 9.896, 6.131], [0.905, 9.521, 9.457], [10.141, 5.288, 9.822], [10.268, 5.386, 1.981], [6.483, 2.496, 1.556], [5.215, 7.811, 3.057], [7.827, 7.974, 7.218], [3.758, 7.04, 7.435], [0.201, 9.72, 6.756], [5.86, 6.802, 0.793], [5.806, 7.914, 9.379], [3.922, 3.441, 0.785], [3.235, 8.157, 9.662], [7.82, 6.721, 2.596], [1.941, 3.284, 5.338], [7.725, 9.061, 4.694], [5.49, 0.246, 2.632], [3.338, 4.384, 7.374], [5.937, 5.199, 3.533], [0.385, 0.959, 2.349], [8.884, 5.443, 7.149], [9.758, 0.14, 8.793], [0.75, 9.362, 1.418], [9.919, 2.854, 1.299], [2.912, 0.014, 2.107], [0.681, 7.28, 10.827], [7.132, 9.028, 1.694], [8.186, 4.567, 0.593], [6.128, 6.037, 6.691], [8.743, 1.428, 3.119], [6.425, 2.472, 7.269], [7.516, 9.702, 9.358], [1.355, 0.806, 8.108], [7.16, 1.107, 9.317], [1.172, 7.082, 2.741], [1.471, 1.855, 10.729], [1.337, 5.687, 6.14], [1.672, 4.673, 3.324], [3.801, 5.871, 2.151], [4.805, 0.779, 5.932]], "Si": [[1.741, 4.832, 7.423], [5.419, 2.598, 0.388], [8.902, 10.443, 10.049], [1.03, 5.522, 2.18], [1.251, 10.272, 5.565], [0.228, 8.76, 10.685], [5.905, 6.397, 10.087], [8.308, 7.791, 3.801], [5.759, 8.227, 1.589], [0.378, 8.424, 2.973], [6.941, 9.116, 6.12], [4.594, 9.058, 9.786], [7.739, 6.356, 6.548], [6.496, 10.707, 8.472], [0.354, 10.435, 8.214], [4.684, 6.276, 3.408], [8.561, 4.854, 9.877], [3.208, 6.723, 8.885], [1.401, 10.595, 2.489], [0.633, 2.564, 5.861], [7.514, 5.471, 3.623], [9.757, 1.343, 1.79], [4.43, 10.807, 1.459], [7.039, 2.666, 8.778], [9.19, 4.209, 1.807], [8.583, 2.648, 4.398], [6.303, 1.315, 6.084], [0.776, 5.787, 10.221], [4.772, 6.94, 6.177], [3.029, 2.189, 10.836]]}}, "structure_relaxed_by_dft": {"cubic_cell_side_angstrom": 10.827, "positions_angstrom": {"Al": [[9.548, 3.822, 7.305], [4.315, 3.987, 8.74], [1.379, 2.28, 8.913], [7.788, 7.918, 9.099], [6.692, 1.446, 2.968], [8.775, 9.238, 1.443], [2.361, 4.96, 4.869], [3.451, 5.162, 0.656], [4.292, 10.055, 6.623]], "N": [[9.015, 0.201, 0.771], [1.13, 9.631, 3.89], [7.469, 6.137, 9.469], [7.039, 10.682, 6.828], [4.85, 10.214, 8.561], [0.616, 3.423, 7.618], [4.314, 5.643, 9.772], [4.765, 9.313, 0.657], [8.051, 6.482, 4.895], [1.646, 5.049, 0.615], [9.575, 8.497, 2.924], [5.342, 8.568, 6.05], [9.738, 2.864, 5.643], [4.38, 1.187, 0.275], [1.716, 5.873, 8.794], [6.998, 2.002, 4.711], [3.881, 6.168, 4.89], [8.498, 3.459, 8.833], [8.386, 4.027, 3.33], [9.338, 8.762, 10.473], [5.792, 3.333, 9.724]], "O": [[3.087, 2.805, 9.273], [0.845, 0.983, 5.421], [2.666, 9.85, 6.144], [0.898, 9.49, 9.426], [10.117, 5.29, 9.793], [10.254, 5.378, 1.978], [6.49, 2.486, 1.559], [5.212, 7.792, 3.07], [7.815, 7.964, 7.2], [3.742, 7.052, 7.42], [0.182, 9.688, 6.735], [5.863, 6.793, 0.795], [5.795, 7.908, 9.368], [3.922, 3.44, 0.788], [3.222, 8.142, 9.66], [7.807, 6.694, 2.574], [1.966, 3.257, 5.335], [7.712, 9.053, 4.669], [5.486, 0.247, 2.646], [3.342, 4.39, 7.356], [5.909, 5.177, 3.518], [0.375, 0.962, 2.35], [8.856, 5.423, 7.131], [9.733, 0.149, 8.765], [0.744, 9.348, 1.41], [9.892, 2.856, 1.289], [2.902, 0.031, 2.09], [0.684, 7.264, 10.817], [7.13, 9.015, 1.733], [8.156, 4.571, 0.592], [6.1, 6.022, 6.682], [8.715, 1.426, 3.111], [6.403, 2.466, 7.271], [7.493, 9.685, 9.328], [1.363, 0.798, 8.084], [7.145, 1.105, 9.317], [1.194, 7.055, 2.738], [1.467, 1.843, 10.71], [1.327, 5.664, 6.11], [1.68, 4.63, 3.311], [3.78, 5.883, 2.135], [4.782, 0.779, 5.919]], "Si": [[1.739, 4.823, 7.403], [5.421, 2.597, 0.395], [8.868, 10.434, 10.019], [1.04, 5.493, 2.17], [1.247, 10.235, 5.552], [0.222, 8.739, 10.661], [5.897, 6.388, 10.068], [8.287, 7.777, 3.778], [5.755, 8.215, 1.601], [0.392, 8.394, 2.962], [6.93, 9.108, 6.097], [4.582, 9.046, 9.777], [7.712, 6.348, 6.537], [6.468, 10.694, 8.454], [0.35, 10.411, 8.187], [4.66, 6.262, 3.402], [8.542, 4.847, 9.854], [3.197, 6.718, 8.866], [1.399, 10.584, 2.489], [0.643, 2.548, 5.857], [7.485, 5.457, 3.613], [9.729, 1.345, 1.779], [4.431, 10.793, 1.466], [7.034, 2.665, 8.773], [9.164, 4.211, 1.804], [8.569, 2.642, 4.396], [6.28, 1.32, 6.072], [0.773, 5.775, 10.198], [4.753, 6.937, 6.161], [3.028, 2.182, 10.821]]}}, "run_times": ["melt and quench on the learned potential PET-MAD-S 1.6 (with VASP's single points, to correct its pressure), 6 runs (97 to 102 atoms): 6,674 to 8,398 s each on 4 vCPUs (AMD EPYC).", "r²SCAN+rVV10 relaxation in VASP, 6 runs (97 to 102 atoms): 180 to 763 s each on 16 vCPUs (AMD EPYC, Intel Xeon).", "r²SCAN response to a field in VASP, 4 runs (97 to 102 atoms): 345 to 1,116 s each on 16 vCPUs (AMD EPYC, Intel Xeon).", "r²SCAN+rVV10 force constants in VASP, 4 runs (97 to 102 atoms): 341 to 834 s each on 16 vCPUs (AMD EPYC, Intel Xeon).", "r²SCAN+rVV10 elastic constants in VASP, 6 runs (97 to 102 atoms): 628 to 1,330 s each on 16 vCPUs (AMD EPYC, Intel Xeon).", "HSE06 levels in VASP, 4 runs (97 to 102 atoms): 72 to 111 s each on 16 vCPUs (AMD EPYC, Intel Xeon).", "r²SCAN optical spectrum in VASP, 4 runs (97 to 102 atoms): 304 to 454 s each on 16 vCPUs (AMD EPYC, Intel Xeon)."]}